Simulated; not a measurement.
{"series": "Quadrupole couplings: perfect cells of amorphous In–Ga–Zn oxide (In:Ga:Zn = 2:1:2)", "what_changes": "the cell, or the atom", "about": "These values are gathered from the members' own records, and the series may have further members that aren't given here. A pair of members is compared in the methods that have both. The methods disagree on it if two put it in opposite orders, each by more than any stated margin, and it's otherwise too close to tell if one is within that margin. Signs are counted likewise. A percentage is null where the mean size is within the margin. Agreement between methods doesn't show that they're right.", "quantities": [{"quantity": "the mean size of ¹¹⁵In's C_Q over a cell's atoms, in MHz", "methods_and_checks": ["Plane-wave PAW DFT in VASP 6.6.1, with the potentials In_d, Ga_d_GW, Zn, O and H, at 450 eV, in a periodic amorphous cell of about 72 metal atoms, made self-consistent at the one k-point (¼, ¼, ¼). Each run begins with a rough one in PBEsol, which in a charged cell gives a BRMIX warning, as it starts from neutral atoms. Every run is a single point at a structure that r²SCAN relaxed in our DFT code, in a cell that a learned potential had quenched. r²SCAN and LAK are meta-GGAs, and HSE06 is a screened hybrid. A quadrupole coupling, as NMR sees it, is C_Q = eQV_zz/h, where V_zz is the largest principal value in size of the electric field gradient at the nucleus, with the atoms at rest and no spin. η is that tensor's asymmetry, from 0 to 1, and near 1 the sign of C_Q means little. Q is 2.85783 for ²H, −25.58 for ¹⁷O, 772 for ¹¹⁵In, 107 for ⁷¹Ga and 122 for ⁶⁷Zn, in mb (Pyykkö, Mol. Phys. 116, 1328, 2018), the last good to 8%. The cores are frozen, so their polarisation is left out. Semicore r²SCAN frees the s and p shells under the metals' d shells, with their _sv_GW potentials at 520 eV. In, Ga and Zn count as bonded to O within 2.65, 2.35 and 2.5 Å, and to H within 2.45, 2.2 and 2.25, and H to O within 1.3. Against PySCF's r²SCAN with all electrons in 11 small molecules, the gradients at In, Ga and Zn were on average 10 to 12% too small with the usual potentials, and 2 to 4% with semicore ones, which free the next s and p shells. With either they were about 4% too small at O, and 3% too large at H. In four cells of amorphous InGaZnO₄, semicore potentials raised In's by 10%, Ga's by 9% and Zn's by 4%. No value here is corrected for that. In five defects' cells with the usual potentials, a cutoff of 600 eV or four k-points moved an element's in r²SCAN by under 1% on average. No larger cell was tried, and no second code has repeated a film. Against seven measured couplings of Zn, Ga and O in crystalline oxides and hydroxides, r²SCAN's median miss was 20%, which misses our bar of 15%, LAK's 20% and HSE06's 18%. r²SCAN's were 20 to 26% too small at three Ga, 43% at the one Zn, and up to 17% too large at three O. With semicore potentials, which we tried afterwards, its median miss was 18%. We found none at In or H, or in a film."], "members": [{"member": "cell 1", "r²SCAN": 208.0, "LAK": 206.0, "HSE06": 220.0, "semicore r²SCAN": 226.0}, {"member": "cell 2", "r²SCAN": 203.0, "LAK": 201.0, "HSE06": 215.0, "semicore r²SCAN": 223.0}, {"member": "cell 3", "r²SCAN": 193.0, "LAK": 192.0, "HSE06": 204.0, "semicore r²SCAN": 211.0}, {"member": "cell 4", "r²SCAN": 191.0, "LAK": 189.0, "HSE06": 201.0, "semicore r²SCAN": 209.0}, {"member": "cell 5", "r²SCAN": 191.0, "LAK": 189.0, "HSE06": 201.0, "semicore r²SCAN": 208.0}, {"member": "cell 6", "r²SCAN": 189.0, "LAK": 187.0, "HSE06": 200.0, "semicore r²SCAN": 207.0}, {"member": "cell 7", "r²SCAN": 210.0, "LAK": 209.0, "HSE06": 223.0, "semicore r²SCAN": 228.0}], "agreement": {"margin": 2.0, "all methods": {"on_each_member's_sign": {"agree": 7, "disagree": 0}, "on_each_pair's_order": {"agree": 15, "disagree": 0, "too_close_to_tell": 6}}, "LAK against r²SCAN": {"on_each_member's_sign": {"agree": 7, "disagree": 0}, "on_each_pair's_order": {"agree": 15, "disagree": 0, "too_close_to_tell": 6}, "mean_difference": -1.71, "mean_absolute_difference_as_percent_of_the_mean_size": 0.9, "mean_absolute_difference_in_changes_between_members_as_percent_of_their_mean_size": 4.6}, "HSE06 against r²SCAN": {"on_each_member's_sign": {"agree": 7, "disagree": 0}, "on_each_pair's_order": {"agree": 15, "disagree": 0, "too_close_to_tell": 6}, "mean_difference": 11.3, "mean_absolute_difference_as_percent_of_the_mean_size": 5.7, "mean_absolute_difference_in_changes_between_members_as_percent_of_their_mean_size": 12.8}, "semicore r²SCAN against r²SCAN": {"on_each_member's_sign": {"agree": 7, "disagree": 0}, "on_each_pair's_order": {"agree": 15, "disagree": 0, "too_close_to_tell": 6}, "mean_difference": 18.1, "mean_absolute_difference_as_percent_of_the_mean_size": 9.2, "mean_absolute_difference_in_changes_between_members_as_percent_of_their_mean_size": 8.3}}}, {"quantity": "the mean size of ⁷¹Ga's C_Q over a cell's atoms, in MHz", "methods_and_checks": ["Plane-wave PAW DFT in VASP 6.6.1, with the potentials In_d, Ga_d_GW, Zn, O and H, at 450 eV, in a periodic amorphous cell of about 72 metal atoms, made self-consistent at the one k-point (¼, ¼, ¼). Each run begins with a rough one in PBEsol, which in a charged cell gives a BRMIX warning, as it starts from neutral atoms. Every run is a single point at a structure that r²SCAN relaxed in our DFT code, in a cell that a learned potential had quenched. r²SCAN and LAK are meta-GGAs, and HSE06 is a screened hybrid. A quadrupole coupling, as NMR sees it, is C_Q = eQV_zz/h, where V_zz is the largest principal value in size of the electric field gradient at the nucleus, with the atoms at rest and no spin. η is that tensor's asymmetry, from 0 to 1, and near 1 the sign of C_Q means little. Q is 2.85783 for ²H, −25.58 for ¹⁷O, 772 for ¹¹⁵In, 107 for ⁷¹Ga and 122 for ⁶⁷Zn, in mb (Pyykkö, Mol. Phys. 116, 1328, 2018), the last good to 8%. The cores are frozen, so their polarisation is left out. Semicore r²SCAN frees the s and p shells under the metals' d shells, with their _sv_GW potentials at 520 eV. In, Ga and Zn count as bonded to O within 2.65, 2.35 and 2.5 Å, and to H within 2.45, 2.2 and 2.25, and H to O within 1.3. Against PySCF's r²SCAN with all electrons in 11 small molecules, the gradients at In, Ga and Zn were on average 10 to 12% too small with the usual potentials, and 2 to 4% with semicore ones, which free the next s and p shells. With either they were about 4% too small at O, and 3% too large at H. In four cells of amorphous InGaZnO₄, semicore potentials raised In's by 10%, Ga's by 9% and Zn's by 4%. No value here is corrected for that. In five defects' cells with the usual potentials, a cutoff of 600 eV or four k-points moved an element's in r²SCAN by under 1% on average. No larger cell was tried, and no second code has repeated a film. Against seven measured couplings of Zn, Ga and O in crystalline oxides and hydroxides, r²SCAN's median miss was 20%, which misses our bar of 15%, LAK's 20% and HSE06's 18%. r²SCAN's were 20 to 26% too small at three Ga, 43% at the one Zn, and up to 17% too large at three O. With semicore potentials, which we tried afterwards, its median miss was 18%. We found none at In or H, or in a film."], "members": [{"member": "cell 1", "r²SCAN": 15.6, "LAK": 15.6, "HSE06": 16.1, "semicore r²SCAN": 16.8}, {"member": "cell 2", "r²SCAN": 17.2, "LAK": 17.3, "HSE06": 17.9, "semicore r²SCAN": 18.7}, {"member": "cell 3", "r²SCAN": 15.9, "LAK": 16.0, "HSE06": 16.5, "semicore r²SCAN": 17.3}, {"member": "cell 4", "r²SCAN": 15.8, "LAK": 15.9, "HSE06": 16.5, "semicore r²SCAN": 17.3}, {"member": "cell 5", "r²SCAN": 16.3, "LAK": 16.3, "HSE06": 16.9, "semicore r²SCAN": 17.8}, {"member": "cell 6", "r²SCAN": 18.4, "LAK": 18.5, "HSE06": 19.1, "semicore r²SCAN": 20.2}, {"member": "cell 7", "r²SCAN": 16.2, "LAK": 16.3, "HSE06": 16.8, "semicore r²SCAN": 17.4}], "agreement": {"margin": 0.2, "all methods": {"on_each_member's_sign": {"agree": 7, "disagree": 0}, "on_each_pair's_order": {"agree": 16, "disagree": 0, "too_close_to_tell": 5}}, "LAK against r²SCAN": {"on_each_member's_sign": {"agree": 7, "disagree": 0}, "on_each_pair's_order": {"agree": 18, "disagree": 0, "too_close_to_tell": 3}, "mean_difference": 0.0714, "mean_absolute_difference_as_percent_of_the_mean_size": 0.4, "mean_absolute_difference_in_changes_between_members_as_percent_of_their_mean_size": 4.3}, "HSE06 against r²SCAN": {"on_each_member's_sign": {"agree": 7, "disagree": 0}, "on_each_pair's_order": {"agree": 18, "disagree": 0, "too_close_to_tell": 3}, "mean_difference": 0.629, "mean_absolute_difference_as_percent_of_the_mean_size": 3.8, "mean_absolute_difference_in_changes_between_members_as_percent_of_their_mean_size": 7.8}, "semicore r²SCAN against r²SCAN": {"on_each_member's_sign": {"agree": 7, "disagree": 0}, "on_each_pair's_order": {"agree": 16, "disagree": 0, "too_close_to_tell": 5}, "mean_difference": 1.44, "mean_absolute_difference_as_percent_of_the_mean_size": 8.8, "mean_absolute_difference_in_changes_between_members_as_percent_of_their_mean_size": 21.6}}}, {"quantity": "the mean size of ⁶⁷Zn's C_Q over a cell's atoms, in MHz", "methods_and_checks": ["Plane-wave PAW DFT in VASP 6.6.1, with the potentials In_d, Ga_d_GW, Zn, O and H, at 450 eV, in a periodic amorphous cell of about 72 metal atoms, made self-consistent at the one k-point (¼, ¼, ¼). Each run begins with a rough one in PBEsol, which in a charged cell gives a BRMIX warning, as it starts from neutral atoms. Every run is a single point at a structure that r²SCAN relaxed in our DFT code, in a cell that a learned potential had quenched. r²SCAN and LAK are meta-GGAs, and HSE06 is a screened hybrid. A quadrupole coupling, as NMR sees it, is C_Q = eQV_zz/h, where V_zz is the largest principal value in size of the electric field gradient at the nucleus, with the atoms at rest and no spin. η is that tensor's asymmetry, from 0 to 1, and near 1 the sign of C_Q means little. Q is 2.85783 for ²H, −25.58 for ¹⁷O, 772 for ¹¹⁵In, 107 for ⁷¹Ga and 122 for ⁶⁷Zn, in mb (Pyykkö, Mol. Phys. 116, 1328, 2018), the last good to 8%. The cores are frozen, so their polarisation is left out. Semicore r²SCAN frees the s and p shells under the metals' d shells, with their _sv_GW potentials at 520 eV. In, Ga and Zn count as bonded to O within 2.65, 2.35 and 2.5 Å, and to H within 2.45, 2.2 and 2.25, and H to O within 1.3. Against PySCF's r²SCAN with all electrons in 11 small molecules, the gradients at In, Ga and Zn were on average 10 to 12% too small with the usual potentials, and 2 to 4% with semicore ones, which free the next s and p shells. With either they were about 4% too small at O, and 3% too large at H. In four cells of amorphous InGaZnO₄, semicore potentials raised In's by 10%, Ga's by 9% and Zn's by 4%. No value here is corrected for that. In five defects' cells with the usual potentials, a cutoff of 600 eV or four k-points moved an element's in r²SCAN by under 1% on average. No larger cell was tried, and no second code has repeated a film. Against seven measured couplings of Zn, Ga and O in crystalline oxides and hydroxides, r²SCAN's median miss was 20%, which misses our bar of 15%, LAK's 20% and HSE06's 18%. r²SCAN's were 20 to 26% too small at three Ga, 43% at the one Zn, and up to 17% too large at three O. With semicore potentials, which we tried afterwards, its median miss was 18%. We found none at In or H, or in a film."], "members": [{"member": "cell 1", "r²SCAN": 24.0, "LAK": 24.4, "HSE06": 24.6, "semicore r²SCAN": 24.8}, {"member": "cell 2", "r²SCAN": 21.5, "LAK": 21.8, "HSE06": 22.2, "semicore r²SCAN": 22.2}, {"member": "cell 3", "r²SCAN": 19.5, "LAK": 19.8, "HSE06": 20.0, "semicore r²SCAN": 20.2}, {"member": "cell 4", "r²SCAN": 21.3, "LAK": 21.7, "HSE06": 22.1, "semicore r²SCAN": 22.3}, {"member": "cell 5", "r²SCAN": 20.8, "LAK": 21.2, "HSE06": 21.4, "semicore r²SCAN": 21.7}, {"member": "cell 6", "r²SCAN": 19.0, "LAK": 19.3, "HSE06": 19.5, "semicore r²SCAN": 19.7}, {"member": "cell 7", "r²SCAN": 18.7, "LAK": 19.0, "HSE06": 19.2, "semicore r²SCAN": 19.2}], "agreement": {"margin": 0.2, "all methods": {"on_each_member's_sign": {"agree": 7, "disagree": 0}, "on_each_pair's_order": {"agree": 20, "disagree": 0, "too_close_to_tell": 1}}, "LAK against r²SCAN": {"on_each_member's_sign": {"agree": 7, "disagree": 0}, "on_each_pair's_order": {"agree": 20, "disagree": 0, "too_close_to_tell": 1}, "mean_difference": 0.343, "mean_absolute_difference_as_percent_of_the_mean_size": 1.7, "mean_absolute_difference_in_changes_between_members_as_percent_of_their_mean_size": 2.6}, "HSE06 against r²SCAN": {"on_each_member's_sign": {"agree": 7, "disagree": 0}, "on_each_pair's_order": {"agree": 20, "disagree": 0, "too_close_to_tell": 1}, "mean_difference": 0.6, "mean_absolute_difference_as_percent_of_the_mean_size": 2.9, "mean_absolute_difference_in_changes_between_members_as_percent_of_their_mean_size": 6.2}, "semicore r²SCAN against r²SCAN": {"on_each_member's_sign": {"agree": 7, "disagree": 0}, "on_each_pair's_order": {"agree": 20, "disagree": 0, "too_close_to_tell": 1}, "mean_difference": 0.757, "mean_absolute_difference_as_percent_of_the_mean_size": 3.7, "mean_absolute_difference_in_changes_between_members_as_percent_of_their_mean_size": 8.8}}}, {"quantity": "the mean size of ¹⁷O's C_Q over a cell's atoms, in MHz", "methods_and_checks": ["Plane-wave PAW DFT in VASP 6.6.1, with the potentials In_d, Ga_d_GW, Zn, O and H, at 450 eV, in a periodic amorphous cell of about 72 metal atoms, made self-consistent at the one k-point (¼, ¼, ¼). Each run begins with a rough one in PBEsol, which in a charged cell gives a BRMIX warning, as it starts from neutral atoms. Every run is a single point at a structure that r²SCAN relaxed in our DFT code, in a cell that a learned potential had quenched. r²SCAN and LAK are meta-GGAs, and HSE06 is a screened hybrid. A quadrupole coupling, as NMR sees it, is C_Q = eQV_zz/h, where V_zz is the largest principal value in size of the electric field gradient at the nucleus, with the atoms at rest and no spin. η is that tensor's asymmetry, from 0 to 1, and near 1 the sign of C_Q means little. Q is 2.85783 for ²H, −25.58 for ¹⁷O, 772 for ¹¹⁵In, 107 for ⁷¹Ga and 122 for ⁶⁷Zn, in mb (Pyykkö, Mol. Phys. 116, 1328, 2018), the last good to 8%. The cores are frozen, so their polarisation is left out. Semicore r²SCAN frees the s and p shells under the metals' d shells, with their _sv_GW potentials at 520 eV. In, Ga and Zn count as bonded to O within 2.65, 2.35 and 2.5 Å, and to H within 2.45, 2.2 and 2.25, and H to O within 1.3. Against PySCF's r²SCAN with all electrons in 11 small molecules, the gradients at In, Ga and Zn were on average 10 to 12% too small with the usual potentials, and 2 to 4% with semicore ones, which free the next s and p shells. With either they were about 4% too small at O, and 3% too large at H. In four cells of amorphous InGaZnO₄, semicore potentials raised In's by 10%, Ga's by 9% and Zn's by 4%. No value here is corrected for that. In five defects' cells with the usual potentials, a cutoff of 600 eV or four k-points moved an element's in r²SCAN by under 1% on average. No larger cell was tried, and no second code has repeated a film. Against seven measured couplings of Zn, Ga and O in crystalline oxides and hydroxides, r²SCAN's median miss was 20%, which misses our bar of 15%, LAK's 20% and HSE06's 18%. r²SCAN's were 20 to 26% too small at three Ga, 43% at the one Zn, and up to 17% too large at three O. With semicore potentials, which we tried afterwards, its median miss was 18%. We found none at In or H, or in a film."], "members": [{"member": "cell 1", "r²SCAN": 3.15, "LAK": 2.94, "HSE06": 3.31, "semicore r²SCAN": 3.15}, {"member": "cell 2", "r²SCAN": 3.04, "LAK": 2.86, "HSE06": 3.18, "semicore r²SCAN": 3.04}, {"member": "cell 3", "r²SCAN": 3.12, "LAK": 2.93, "HSE06": 3.26, "semicore r²SCAN": 3.12}, {"member": "cell 4", "r²SCAN": 3.37, "LAK": 3.16, "HSE06": 3.53, "semicore r²SCAN": 3.37}, {"member": "cell 5", "r²SCAN": 3.42, "LAK": 3.2, "HSE06": 3.58, "semicore r²SCAN": 3.42}, {"member": "cell 6", "r²SCAN": 3.36, "LAK": 3.13, "HSE06": 3.52, "semicore r²SCAN": 3.36}, {"member": "cell 7", "r²SCAN": 3.23, "LAK": 3.03, "HSE06": 3.39, "semicore r²SCAN": 3.23}], "agreement": {"margin": 0.02, "all methods": {"on_each_member's_sign": {"agree": 7, "disagree": 0}, "on_each_pair's_order": {"agree": 19, "disagree": 0, "too_close_to_tell": 2}}, "LAK against r²SCAN": {"on_each_member's_sign": {"agree": 7, "disagree": 0}, "on_each_pair's_order": {"agree": 19, "disagree": 0, "too_close_to_tell": 2}, "mean_difference": -0.206, "mean_absolute_difference_as_percent_of_the_mean_size": 6.3, "mean_absolute_difference_in_changes_between_members_as_percent_of_their_mean_size": 11.9}, "HSE06 against r²SCAN": {"on_each_member's_sign": {"agree": 7, "disagree": 0}, "on_each_pair's_order": {"agree": 20, "disagree": 0, "too_close_to_tell": 1}, "mean_difference": 0.154, "mean_absolute_difference_as_percent_of_the_mean_size": 4.8, "mean_absolute_difference_in_changes_between_members_as_percent_of_their_mean_size": 5.4}, "semicore r²SCAN against r²SCAN": {"on_each_member's_sign": {"agree": 7, "disagree": 0}, "on_each_pair's_order": {"agree": 20, "disagree": 0, "too_close_to_tell": 1}, "mean_difference": 0.0, "mean_absolute_difference_as_percent_of_the_mean_size": 0.0, "mean_absolute_difference_in_changes_between_members_as_percent_of_their_mean_size": 0.0}}}]}